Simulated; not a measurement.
{"formula": "Pd2CuAl", "space_group": "P4/mmm", "property": "Bader charges", "method": {"name": "r²SCAN, with Bader's analysis of the density", "program": "our DFT code", "known_error": "In our tests on over 100 crystals, our DFT code's and VASP's mean charges of an element differed by 0.01 e in the median, and by about 0.3 e at most, in perchlorates, where our DFT code's match a calculation with all the electrons."}, "notes": ["A Bader charge is not an oxidation state: in a salt it's usually smaller, and in an alloy it also counts how the atoms share the space.", "Our own script averages the atoms' charges, and gives any maximum of the density on a bond between two like atoms of a non-metal or metalloid to those atoms.", "Electrons between the atoms, as in an electride, count as an atom's unless the density has a maximum there."], "caution": "The crystal's structure or ground state is in some doubt; see the notes after the results.", "structure": {"cell": {"a": 3.076, "c": 5.744}, "sites": [["Pd", "2g", 0, 0, 0.2531], ["Cu", "1c", 0.5, 0.5, 0], ["Al", "1d", 0.5, 0.5, 0.5]], "relaxed_in": "r²SCAN", "starting_structure": "a calculated one from the Open Quantum Materials Database"}, "values": {"mean_charges_e": {"Pd": -1.05, "Cu": 0.15, "Al": 1.95}, "mean_basin_volumes_Å3": {"Pd": 18.5, "Cu": 11.4, "Al": 5.9}}, "ground_state": {"method": "r²SCAN", "program": "our DFT code", "energy_above_hull_meV_per_atom": 28, "magnetic_order": "none"}, "notes_on_the_results": {"notes": ["The remaining notes are on the crystal's structure and ground state.", "The crystal lies 28 meV per atom above another structure of this formula, one from OQMD in space group I4/mmm."]}, "run_times": {"this_property": ["Our DFT code, r²SCAN single point with Bader charges (4 atoms, 3,600 k-points): 28 s on 4 vCPUs (Intel Xeon)."]}}